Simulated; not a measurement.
{"material": "amorphous Ti₅₀Al₂₀Te₃₀ oxide", "family": "optical oxide films and glasses", "design": {"base": "Ti", "second": "Al", "second_percent": 20, "third": "Te", "third_percent": 30, "fourth": null, "fourth_percent": 0}, "nominal_atomic_percent": {"Al": 6.9, "O": 65.52, "Te": 10.34, "Ti": 17.24}, "method": "One cell of this glass, which learned potentials quenched from the melt and DFT then relaxed. One cell's values scatter about the glass's. Springs kept the hot anions from pairing. So fast a quench leaves more disorder than a real glass has, and the composition may really crystallise or unmix. VASP then calculated the cells in r²SCAN+rVV10 at one k-point, without spin. A learned potential proposes how the ions follow a strain or a field, and directions in which it slides are pinned. That can leave one cell's modulus a fifth too high. The moduli are Voigt's averages, an upper bound. Neighbours are counted within 1.32 times the cation's usual distance to its three nearest anions, and their means are over the cations. The mean bond length averages each kind of bond's median. The formation energy is from the elements' crystals and molecules, with no correction. The electrons' responses are plain r²SCAN's. The spectrum is of independent electrons on a finer mesh, with the empty bands raised by HSE06's shift. Tauc's line is fitted where α is 30,000 to 200,000 per cm, and no gap is given where it ends well below the cells' lowest transitions. The index is at 633 nm, from ε∞ in a finite field, with that spectrum's dispersion.", "check_against_measurements": {"summary": "Against measurements on dense films and bulk glasses of oxides and oxynitrides, this method's mean error, and its root-mean-square error in a change, were: density 1% low and 5% (45 cases); Young's modulus 18% low and 21% (29 cases); index 1% high and 3% (34 cases); dielectric constant κ 3% low and 37% (76 cases); Tauc gap 13% low and 23% (31 cases, and 1 with no value). Over amorphous materials of all sorts, they were 1% high and 2% for 50 bond lengths, and 1% high and 13% for 53 coordination numbers. No formation energy or thermal conductivity was compared.", "properties": {"density": {"bar": "met", "least_change_taken_as_resolved": "12%"}, "Young's modulus": {"bar": "missed, with an error in a change of 21% (23% among films), against a bar of 11% and 64% for predicting no change", "least_change_taken_as_resolved": "26%"}, "refractive index": {"bar": "missed, with an error in a change of 4.1% among films, against a bar of 3.5% and 19% for predicting no change", "least_change_taken_as_resolved": "7%"}, "dielectric constant κ": {"bar": "missed, with an error in a change of 37% (45% among films), against a bar of 15% and 90% for predicting no change", "least_change_taken_as_resolved": "57%"}, "Tauc gap": {"bar": "missed, with an error in a change of 23%, against a bar of 9% and 39% for predicting no change", "least_change_taken_as_resolved": "26%"}, "mean bond length": {"bar": "missed, with an error in a change of 2.7% among films, against a bar of 2% and 22% for predicting no change", "least_change_taken_as_resolved": "4%"}, "mean coordination number": {"bar": "missed, with an error in a change of 13% (15% among films), against a bar of 10% and 69% for predicting no change", "least_change_taken_as_resolved": "17%"}}}, "atoms_in_the_cell": {"Al": 6, "O": 63, "Te": 10, "Ti": 17}, "density_g_per_cm3": 4.205, "youngs_modulus_gpa": 74.168, "mean_coordination": 4.697, "mean_bond_length_angstrom": 1.891, "formation_energy_ev_per_atom": -2.589, "bulk_modulus_gpa": 57.892, "shear_modulus_gpa": 28.826, "failures": [], "structure_from_the_learned_potential": {"cubic_cell_side_angstrom": 10.865, "positions_angstrom": {"Al": [[2.73, 5.568, 2.083], [10.312, 6.979, 6.773], [6.627, 1.059, 5.314], [1.242, 1.77, 2.445], [0.09, 6.515, 1.582], [3.035, 1.023, 6.907]], "O": [[0.419, 2.529, 7.438], [1.425, 10.686, 10.645], [2.231, 8.882, 4.341], [5.541, 8.963, 2.824], [7.59, 8.134, 10.665], [7.375, 10.495, 5.949], [1.061, 5.473, 2.947], [4.145, 10.629, 6.447], [8.545, 0.537, 8.408], [6.06, 6.993, 8.275], [4.55, 3.452, 5.094], [6.488, 6.472, 3.332], [0.925, 8.161, 1.977], [3.932, 7.017, 10.104], [2.3, 3.735, 9.885], [10.384, 6.522, 4.974], [2.224, 6.01, 5.473], [2.729, 5.414, 7.984], [9.863, 0.894, 5.929], [4.949, 4.678, 9.571], [3.655, 4.209, 1.288], [1.814, 0.875, 5.676], [9.138, 7.072, 2.329], [5.868, 2.997, 2.554], [4.85, 5.104, 6.863], [9.939, 5.042, 1.096], [3.648, 9.515, 0.562], [9.59, 9.999, 10.562], [6.528, 0.506, 1.553], [4.402, 7.687, 5.046], [8.345, 5.768, 9.536], [0.084, 5.332, 7.347], [5.428, 0.608, 4.149], [1.462, 0.007, 2.558], [10.187, 7.294, 0.094], [1.73, 3.599, 5.303], [9.917, 7.706, 8.41], [7.04, 4.095, 8.068], [1.691, 6.042, 0.646], [0.086, 10.153, 8.313], [7.68, 9.071, 8.319], [3.581, 8.047, 7.507], [7.025, 5.346, 0.646], [1.611, 8.17, 9.857], [10.572, 3.932, 9.525], [10.094, 3.755, 5.451], [3.355, 2.707, 7.283], [5.862, 2.837, 10.771], [7.801, 2.129, 4.539], [4.771, 10.13, 9.035], [0.893, 8.01, 6.575], [2.362, 0.617, 8.505], [3.705, 1.492, 10.856], [0.444, 2.409, 1.009], [3.878, 5.302, 3.457], [8.484, 6.65, 6.729], [3.499, 7.204, 2.023], [2.809, 2.409, 2.956], [8.22, 2.988, 10.5], [10.835, 2.144, 3.669], [8.472, 4.817, 3.747], [8.723, 2.66, 2.018], [6.12, 2.101, 6.64]], "Te": [[7.8, 10.071, 9.964], [9.042, 10.323, 6.877], [6.294, 3.951, 6.28], [1.322, 5.284, 9.448], [4.946, 10.704, 2.524], [9.858, 3.773, 7.588], [0.566, 0.821, 9.29], [0.699, 9.393, 3.384], [8.283, 6.668, 4.003], [5.07, 9.273, 7.357]], "Ti": [[8.329, 6.59, 0.452], [6.911, 4.282, 9.93], [3.97, 3.354, 10.642], [4.219, 3.486, 3.27], [4.455, 6.171, 8.585], [7.894, 7.122, 8.348], [3.169, 4.184, 6.386], [0.48, 1.988, 5.519], [9.065, 3.066, 3.844], [3.317, 10.788, 10.154], [10.753, 8.596, 9.755], [2.504, 7.793, 5.89], [4.823, 7.231, 3.429], [0.757, 5.17, 4.74], [2.854, 7.874, 0.366], [9.866, 3.38, 0.523], [6.95, 2.314, 1.327]]}}, "structure_relaxed_by_dft": {"cubic_cell_side_angstrom": 10.878, "positions_angstrom": {"Al": [[2.692, 5.597, 2.111], [10.305, 7.115, 6.755], [6.719, 1.07, 5.272], [1.167, 1.77, 2.442], [0.059, 6.54, 1.615], [2.892, 0.731, 6.815]], "O": [[0.546, 2.708, 7.457], [1.58, 0.059, 10.763], [2.246, 8.947, 4.227], [5.527, 8.916, 2.866], [7.566, 8.071, 10.59], [7.459, 10.533, 5.947], [1.027, 5.539, 2.992], [3.569, 10.032, 6.416], [8.447, 0.521, 8.511], [6.025, 7.001, 8.308], [4.614, 3.405, 5.056], [6.441, 6.433, 3.361], [0.873, 8.183, 1.988], [3.656, 6.702, 10.036], [2.472, 3.766, 10.023], [10.321, 6.64, 4.94], [2.131, 6.277, 5.47], [2.808, 5.112, 7.903], [9.783, 1.102, 6.154], [5.089, 4.554, 9.562], [3.746, 4.279, 1.347], [1.645, 0.841, 5.613], [9.085, 7.129, 2.329], [5.767, 2.952, 2.681], [4.908, 4.977, 6.849], [9.907, 5.092, 1.131], [3.78, 9.458, 0.434], [9.475, 9.965, 10.646], [6.474, 0.431, 1.768], [4.42, 7.735, 5.095], [8.429, 5.789, 9.528], [0.12, 5.487, 7.237], [5.372, 0.45, 4.353], [1.291, 0.011, 2.543], [10.184, 7.3, 0.103], [1.75, 3.684, 5.322], [9.924, 7.793, 8.421], [7.169, 4.233, 7.973], [1.628, 6.023, 0.677], [0.051, 10.257, 8.508], [7.642, 9.092, 8.315], [3.628, 7.745, 7.561], [7.099, 5.268, 0.606], [1.582, 8.378, 10.001], [10.829, 4.146, 9.552], [10.058, 3.803, 5.478], [3.513, 2.344, 7.113], [6.117, 2.802, 0.023], [7.827, 2.089, 4.348], [4.728, 10.093, 8.845], [0.819, 8.256, 6.507], [2.341, 0.575, 8.498], [3.946, 1.479, 10.771], [0.415, 2.434, 0.994], [3.771, 5.341, 3.549], [8.471, 6.774, 6.744], [3.492, 7.216, 1.998], [2.73, 2.411, 2.934], [8.531, 3.077, 10.15], [10.804, 2.206, 3.684], [8.464, 4.875, 3.729], [8.694, 2.743, 1.918], [6.308, 2.14, 6.608]], "Te": [[7.724, 10.076, 9.965], [9.051, 10.416, 6.965], [6.426, 3.976, 6.235], [1.559, 5.346, 9.516], [4.895, 10.642, 2.681], [9.987, 3.932, 7.661], [0.652, 0.923, 9.379], [0.637, 9.391, 3.398], [8.258, 6.721, 4.001], [4.992, 9.064, 7.264]], "Ti": [[8.344, 6.58, 0.442], [7.098, 4.238, 9.893], [4.145, 3.367, 10.728], [4.109, 3.515, 3.29], [4.48, 6.02, 8.506], [7.888, 7.154, 8.386], [3.262, 3.906, 6.404], [0.401, 2.079, 5.566], [9.093, 3.145, 3.795], [3.408, 10.804, 10.113], [10.689, 8.642, 9.822], [2.466, 8.041, 5.906], [4.783, 7.188, 3.481], [0.779, 5.315, 4.825], [2.877, 7.863, 0.333], [9.899, 3.456, 0.469], [6.898, 2.244, 1.561]]}}, "run_times": ["melt and quench on the learned potential PET-MAD-S 1.6, 6 runs (96 to 101 atoms): 4,195 to 7,969 s each on 4 vCPUs (AMD EPYC, Intel Xeon).", "r²SCAN+rVV10 relaxation in VASP, 6 runs (96 to 101 atoms): 754 to 5,661 s each on 16 vCPUs (AMD EPYC, Intel Xeon).", "r²SCAN response to a field in VASP, 4 runs (96 to 101 atoms): 793 to 1,980 s each on 16 vCPUs (AMD EPYC, Intel Xeon).", "r²SCAN+rVV10 force constants in VASP, 4 runs (96 to 101 atoms): 547 to 1,078 s each on 16 vCPUs (AMD EPYC, Intel Xeon).", "r²SCAN+rVV10 elastic constants in VASP, 6 runs (96 to 101 atoms): 702 to 1,360 s each on 16 vCPUs (AMD EPYC, Intel Xeon).", "HSE06 levels in VASP, 4 runs (96 to 101 atoms): 218 to 634 s each on 16 vCPUs (AMD EPYC, Intel Xeon).", "r²SCAN optical spectrum in VASP, 4 runs (96 to 101 atoms): 482 to 919 s each on 16 vCPUs (AMD EPYC, Intel Xeon)."]}